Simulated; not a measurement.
{"formula": "Y3Co2Ge3", "space_group": "Cmcm", "property": "pair of antisites", "of": {"defect": "Co and Ge on each other's sites", "charge": 0}, "method": {"name": "r²SCAN supercell, relaxed in a fixed cell", "program": "dft", "known_error": "It wasn't checked against measurement; in our tests larger cells changed it by up to 0.52 eV, and may change it by more where the two atoms aren't neighbours or leave their sites."}, "notes": ["Two nearby atoms of unlike elements, from among Co, Ge and Y, were exchanged in an antiferromagnetic supercell of 96 atoms that repeats every 10.5 Å, and all atoms were relaxed in the fixed cell.", "An element's sites are numbered in the order in which the structure lists them.", "The remaining notes are on the crystal's structure and ground state.", "r²SCAN puts the magnetic metals Cr, Fe and Co too low in energy beside many of their compounds, so one that has been made can seem unstable, most of all where that element is among its competing phases.", "r²SCAN can give a metal moments that are too large, or that the real one lacks, and can choose the wrong order."], "values": {"energy_to_exchange_two_nearby_atoms_eV": 1.63}, "structure": {"cell": {"a": 4.191, "b": 10.47, "c": 13.938}, "sites": [["Y", "4c", 0, 0.1367, 0.25], ["Y", "8f", 0, 0.4157, 0.1096], ["Co", "8f", 0, 0.29, 0.5867], ["Ge", "4c", 0, 0.8336, 0.25], ["Ge", "8f", 0, 0.122, 0.0411]], "relaxed_in": "r²SCAN", "starting_structure": "a calculated one from the Materials Cloud three-dimensional crystals database, as copied in the data set Massive Atomic Diversity"}, "ground_state": {"method": "r²SCAN", "program": "dft", "energy_above_hull_meV_per_atom": 11, "magnetic_order": "antiferromagnetic"}, "notes_on_the_results": {"notes": ["The cheapest pair that stays exchanged is Co–Ge2 (2.38 Å), whose exchange takes 1.63 eV.", "The mean distance to the atoms that were nearest to each site goes from 2.47 to 2.59 Å with Ge on Co's site (3 Ge and 1 Co, which end at 2.40 to 2.73 Å) and from 2.42 to 2.45 Å with Co on Ge2's site (1 Ge and 2 Co, which end at 2.29 to 2.67 Å).", "The exchanged atoms' moments: Co +1.6 μB, against +1.3 on its own site. Each is counted in a sphere whose size follows the atom's shortest bond, so part of a change can come from that. It has a net moment of 0.46 μB.", "A learned potential (PET-OMat) gave DFT its first guesses, and found no other low minimum by pushing the atoms around this pair, leaving aside any in which it goes back. Also relaxed: Co–Ge2 (2.50 Å), 0.43 eV higher; Co–Ge1 (2.62 Å), 0.83 eV higher. That comparison is only on the relaxation's coarser k-points. Co–Y2 (3.10 Å), Co–Y2 (3.02 Å) and Ge1–Y1 (2.94 Å) don't count, since on relaxing one of the two atoms goes back to its own site. Further pairs were relaxed only with that potential, which puts Ge2–Y2 (2.99 Å), Ge2–Y1 (2.92 Å), Ge2–Y2 (3.22 Å) and 5 more higher, though it can misrank them."]}, "run_times": {"this_property": ["The learned potential PET-OMat, relaxations of a supercell with an antisite pair (96 atoms, 14 defect positions): 86 s on 16 vCPUs (Intel Xeon).", "r²SCAN relaxation in a fixed cell, 8 runs (96 atoms, 12 k-points, spin-polarised): from 7.0 min (7 steps) to 55 min (19 steps) on 16 vCPUs, summing to 2.3 h.", "r²SCAN single point, 7 runs (spin-polarised): from 33 s (32 atoms, 36 k-points) to 10 min (96 atoms, 12 k-points) on 16 vCPUs, summing to 37 min.", "r²SCAN single point (96 atoms, 72 k-points, spin-polarised): 18 min on 32 vCPUs (Intel Xeon).", "Together these used 57 vCPU-hours.", "Its runs, timed or not, include those on the perfect crystal."]}}